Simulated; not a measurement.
{"formula": "Sr2CoScPO3", "space_group": "P4/nmm", "property": "phonon spectrum", "method": {"name": "harmonic phonons by finite displacements in r²SCAN", "program": "The DFT code for the forces and phonopy 4.13 for the interpolation, with our own scripts for the force constants and sums", "known_error": "In our tests on crystals that r²SCAN makes magnetic metals, the highest optical frequency at Γ, without any longitudinal shift, was typically 4% from the measured one and at worst 19% (12 crystals), but it gave a stable ferromagnet (hcp Co) a large imaginary mode in two programs."}, "notes": ["The force constants are from frozen waves at 8 distinct wavevectors, on a superlattice that is at least 11 Å across. The softest waves were calculated again with more k-points.", "The electrons are smeared by 0.15 eV, which weakens any anomaly that comes from the Fermi surface.", "The sums over the modes are given whether or not the crystal survives to each temperature, and leave out anharmonicity, thermal expansion, the electrons' part and the spins' part.", "The k-points can move a metal's low modes far: in our tests a denser mesh raised one by half in one metal, and made a large imaginary one real in another.", "The spectrum is that of this magnetic state, and weak moments that the real metal lacks could hide an instability.", "An instability that the Fermi surface causes between the calculated wavevectors could be missed, as could a weak one to a uniform strain.", "The Debye temperature is that of a Debye spectrum with the same mean frequency, and can lie far from the usual one, which rests on the sound waves.", "The dispersion's lines are in the reciprocal axes of the conventional cell, and run from Γ up to the wave that doubles the primitive cell. A point with * is interpolated, which is least sure for the lowest branches, and can make a real mode imaginary.", "The remaining notes are on the crystal's structure and ground state.", "Without a U, r²SCAN can turn an insulating oxide or halide with moments into a metal.", "r²SCAN can give a metal moments that are too large, or that the real one lacks, and can choose the wrong order."], "caution": "The crystal's structure or ground state is in some doubt; see the notes after the results.", "values": {"has_imaginary_modes": false, "highest_frequency_cm-1": 762, "optical_frequencies_at_gamma_cm-1": [64, 64, 67, 67, 91, 91, 91, 96, 96, 126, 140, 140, 169, 169, 170, 170, 183, 184, 204, 210, 224, 224, 225, 229, 230, 241, 241, 304, 328, 328, 329, 329, 330, 330, 332, 338, 338, 407, 451, 586, 586, 586, 586, 614, 648], "frequencies_at_zone_boundary_cm-1": {"M": [32, 32, 81, 81, 98, 98, 124, 124, 140, 140, 151, 151, 155, 155, 157, 157, 162, 162, 181, 181, 186, 186, 204, 204, 250, 250, 289, 289, 296, 296, 312, 312, 318, 318, 355, 355, 429, 429, 430, 430, 469, 469, 547, 547, 562, 562, 757, 757], "A": [32, 32, 81, 81, 98, 98, 124, 124, 137, 137, 153, 153, 155, 155, 157, 157, 162, 162, 181, 181, 186, 186, 204, 204, 250, 250, 289, 289, 296, 296, 311, 311, 318, 318, 354, 354, 429, 429, 430, 430, 469, 469, 547, 547, 562, 562, 757, 757], "Z": [36, 36, 37, 37, 49, 63, 77, 77, 88, 88, 100, 100, 140, 140, 152, 169, 169, 170, 170, 170, 183, 205, 210, 224, 224, 228, 229, 231, 241, 241, 311, 323, 328, 328, 329, 329, 330, 330, 338, 338, 409, 451, 586, 586, 586, 586, 616, 648], "R": [83, 83, 86, 86, 110, 110, 121, 121, 124, 124, 133, 133, 139, 139, 148, 148, 166, 166, 199, 199, 201, 201, 205, 205, 259, 259, 296, 296, 325, 325, 327, 327, 328, 328, 336, 336, 343, 343, 344, 344, 477, 477, 574, 574, 574, 574, 705, 705], "X": [84, 84, 86, 86, 110, 110, 121, 121, 123, 123, 133, 133, 137, 137, 151, 151, 166, 166, 197, 197, 203, 203, 205, 205, 259, 259, 296, 296, 324, 324, 327, 327, 328, 328, 336, 336, 344, 344, 344, 344, 477, 477, 574, 574, 574, 574, 705, 705]}, "dispersion_cm-1": {"(ζ, 0, 0)": {"ζ = 0": [0, 0, 0, 64, 64, 67, 67, 91, 91, 91, 96, 96, 126, 140, 140, 169, 169, 170, 170, 183, 184, 203, 210, 224, 224, 225, 229, 230, 241, 241, 304, 327, 327, 329, 329, 330, 330, 332, 338, 338, 407, 451, 586, 586, 586, 586, 614, 648], "ζ = 1/4*": [65, 70, 77, 78, 87, 88, 104, 110, 111, 115, 119, 130, 134, 143, 151, 155, 156, 172, 187, 193, 194, 200, 200, 210, 249, 254, 269, 272, 285, 291, 304, 309, 327, 333, 335, 340, 341, 341, 383, 395, 402, 409, 566, 581, 585, 610, 663, 675], "ζ = 1/2": [84, 84, 86, 86, 110, 110, 121, 121, 123, 123, 133, 133, 137, 137, 151, 151, 166, 166, 197, 197, 203, 203, 205, 205, 259, 259, 296, 296, 324, 324, 327, 327, 328, 328, 336, 336, 344, 344, 344, 344, 477, 477, 574, 574, 574, 574, 705, 705]}, "(ζ, ζ, 0)": {"ζ = 0": [0, 0, 0, 64, 64, 67, 67, 91, 91, 91, 96, 96, 126, 140, 140, 169, 169, 170, 170, 183, 184, 203, 210, 224, 224, 225, 229, 230, 241, 241, 304, 327, 327, 329, 329, 330, 330, 332, 338, 338, 407, 451, 586, 586, 586, 586, 614, 648], "ζ = 1/4": [68, 72, 76, 84, 90, 96, 103, 109, 112, 128, 129, 130, 143, 144, 147, 152, 168, 173, 183, 184, 196, 207, 227, 233, 238, 244, 266, 282, 297, 298, 324, 325, 327, 332, 343, 349, 360, 363, 364, 366, 437, 448, 558, 568, 568, 594, 730, 731], "ζ = 1/2": [32, 32, 81, 81, 98, 98, 124, 124, 140, 140, 151, 151, 155, 155, 157, 157, 162, 162, 181, 181, 186, 186, 204, 204, 250, 250, 289, 289, 296, 296, 312, 312, 318, 318, 355, 355, 429, 429, 430, 430, 469, 469, 547, 547, 562, 562, 757, 757]}, "(0, 0, ζ)": {"ζ = 0": [0, 0, 0, 64, 64, 67, 67, 91, 91, 91, 96, 96, 126, 140, 140, 169, 169, 170, 170, 183, 184, 203, 210, 224, 224, 225, 229, 230, 241, 241, 304, 327, 327, 329, 329, 330, 330, 332, 338, 338, 407, 451, 586, 586, 586, 586, 614, 648], "ζ = 1/4*": [19, 19, 29, 53, 53, 74, 74, 79, 89, 89, 98, 98, 138, 140, 140, 169, 169, 170, 170, 179, 183, 204, 210, 224, 224, 227, 229, 230, 241, 241, 307, 328, 328, 328, 329, 329, 330, 330, 338, 338, 408, 451, 586, 586, 586, 586, 615, 648], "ζ = 1/2": [36, 36, 37, 37, 49, 63, 77, 77, 88, 88, 100, 100, 140, 140, 152, 169, 169, 170, 170, 170, 183, 205, 210, 224, 224, 228, 229, 231, 241, 241, 311, 323, 328, 328, 329, 329, 330, 330, 338, 338, 409, 451, 586, 586, 586, 586, 616, 648]}}, "density_of_states": {"bin_width_cm-1": 40, "percent_of_modes": [0, 4, 14, 14, 10, 8, 5, 9, 13, 4, 2, 2, 0, 1, 6, 1, 1, 1, 2, 0]}, "mean_frequency_cm-1": 272, "mean_frequency_by_element_cm-1": {"Sr": 131, "Co": 194, "Sc": 331, "P": 287, "O": 366}, "debye_temperature_of_the_mean_frequency_K": 521, "widest_gap_cm-1": 62, "branch_groups": [{"branches": 42, "range_cm-1": [0, 485], "kinetic_energy_percent": {"O": 30, "Sr": 29, "Co": 14, "P": 14, "Sc": 13}}, {"branches": 6, "range_cm-1": [547, 762], "kinetic_energy_percent": {"O": 88, "Sc": 11}}], "zero_point_energy_meV_per_atom": 50.5, "vibrational_free_energy_meV_per_atom": {"50 K": 50, "100 K": 48, "200 K": 35, "298 K": 13, "600 K": -93, "1000 K": -291}, "vibrational_entropy_J_per_K_mol_atoms": {"50 K": 2.0, "100 K": 7.2, "200 K": 17.4, "298 K": 25.2, "600 K": 41.1, "1000 K": 53.4}, "isochoric_heat_capacity_J_per_K_mol_atoms": {"50 K": 4.5, "100 K": 11.0, "200 K": 18.1, "298 K": 21.1, "600 K": 23.8, "1000 K": 24.5}, "isochoric_specific_heat_at_298_K_J_per_g_K": 0.471, "mean_on_site_force_constant_N_per_m": {"Sr": 106, "Co": 149, "Sc": 344, "P": 162, "O": 162}, "rms_displacement_along_one_axis_at_298_K_Å": {"Sr": 0.087, "Co": 0.074, "Sc": 0.068, "P": 0.076, "O": 0.113}, "rms_displacement_along_one_axis_at_0_K_Å": {"Sr": 0.041, "Co": 0.041, "Sc": 0.039, "P": 0.047, "O": 0.065}, "rms_displacement_by_axis_at_298_K_Å": {"Sr": {"c": 0.079, "perpendicular to c": 0.091}, "Co": {"c": 0.078, "perpendicular to c": 0.073}, "Sc": {"c": 0.078, "perpendicular to c": 0.062}, "P": {"c": 0.082, "perpendicular to c": 0.072}, "O": {"c": 0.114, "perpendicular to c": 0.113}}}, "structure": {"origin_choice": 2, "cell": {"a": 4, "c": 15.38}, "sites": [["Sr", "2c", 0.25, 0.25, 0.1771], ["Sr", "2c", 0.25, 0.25, 0.4117], ["Co", "2a", 0.75, 0.25, 0], ["Sc", "2c", 0.25, 0.25, 0.698], ["P", "2c", 0.25, 0.25, 0.9337], ["O", "2c", 0.25, 0.25, 0.5688], ["O", "4f", 0.75, 0.25, 0.279]], "relaxed_in": "r²SCAN", "starting_structure": "a calculated one from the Open Quantum Materials Database"}, "ground_state": {"method": "r²SCAN", "program": "dft", "energy_above_hull_meV_per_atom": 0, "magnetic_order": "ferromagnetic", "kind_of_order_is_decided_in_this_method": false}, "notes_on_the_results": {"notes": ["The zone's boundary is listed only where a wave doubles the cell. The softest mode there has 65% of its kinetic energy on O and 34% on Sr, and moves the atoms mostly perpendicular to c. O moves furthest.", "The forces are those of its calculated ferromagnetic order at 0 K.", "The remaining notes are on the crystal's structure and ground state.", "The magnetic order is undecided, since the lowest states are too close to rank with confidence."]}, "run_times": {"this_property": ["r²SCAN single point, 55 runs (spin-polarised): from 26 s (16 atoms, 512 k-points) to 12 min (32 atoms, 800 k-points) on 16 vCPUs, summing to 3.5 h.", "r²SCAN single point, 24 runs (spin-polarised): from 3.6 min to 13 min (both of those: 64 atoms, 128 k-points) on 32 vCPUs, summing to 2.6 h.", "phonopy, phonon spectrum and thermal properties from given force constants (16 atoms): 2 s on 4 vCPUs (Intel Xeon).", "phonopy, phonon density of states from given force constants (16 atoms): 2 s on 4 vCPUs (Intel Xeon).", "phonopy, phonon dispersion from given force constants (16 atoms): 2 s on 4 vCPUs (Intel Xeon).", "Together these used 139 vCPU-hours."]}}